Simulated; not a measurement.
{"material": "amorphous Al₄₅Si₂₈Sr₂₇ oxide", "nominal_atomic_percent": {"Al": 17.96, "O": 60.08, "Si": 11.18, "Sr": 10.78}, "how_its_cells_were_made": "The learned potential PET-MAD-S 1.6 cooled 6 melts of about 100 atoms (starting temperature 3900 to 4200 K) at 86 to 93 K/ps, with its pressure corrected to DFT's, to 45% of their starting temperature, and then to 300 K in a few ps. VASP, in r²SCAN+rVV10 without spin, then relaxed each glass's atoms and volume at 0 K. Springs kept the hot anions from pairing. So fast a quench leaves more disorder than a real glass has, and the composition may really crystallise or unmix.", "cells": 6, "density": {"method": "The volume that VASP's r²SCAN+rVV10 gave after the learned potential's quench.", "known_error": "It was 4% from the measured density (root mean square) in 45 oxide glasses and dense films.", "g_per_cm3": 3.24}, "thermal_conductivity": {"method": "Calculated by the harmonic theory of Allen and Feldman, in r²SCAN+rVV10 without spin, by our plane-wave PAW DFT code. That relaxed each cell's atoms again at its volume, to 0.003 eV/Å, and found its force constants by perturbation theory, at 500 eV and Γ. They were interpolated to 4×4×4 wavevectors, with the long-ranged forces of the Born charges. A mode's diffusivity sums its couplings to the others by the heat flux, and we gave that sum's delta function a Gaussian's standard deviation of 1.3 to 1.4 meV, which is four spacings of the lower half of the modes. The modes have Bose–Einstein statistics, and the structure is frozen at every temperature. Anharmonicity, the long free paths of sound waves, any electrons' heat and a film's interfaces are left out.", "known_error": "It usually reads low, and it failed its check on films. For about 55 bulk oxide glasses at room temperature, it gave a median 0.8 of the measured value, and 0.65 to 1.1 for eight in ten. About a quarter of those were measured as diffusivities, which we multiplied by our own heat capacities. For 19 oxide and nitride films the median was 0.8 too, but that range was 0.5 to 1.6, and it predicted the changes between one laboratory's films no better than assuming none. In–Zn and In–Ga–Zn oxides read 0.45 to 0.75, and no oxide of Hf or Zr could be checked. Other temperatures are nearly unchecked, and the cold values can be much lower still, as Si₃N₄'s was at 100 K.", "numerical_tests": "In tests on three to fourteen oxide cells each, other k-points, a higher cutoff or HSE06 moved the value at 300 K by under 2%. Twice the atoms moved Al₂O₃'s by 2%, and SiO₂'s by −1 ± 8%. VASP's force constants, with our own sum, agreed within 3% in two cells.", "cautions": ["Some of these results are doubtful; see the notes after them."], "at_300_k_w_per_m_k": 0.807, "its_standard_error_over_the_cells": 0.01, "by_cell_at_300_k_w_per_m_k": {"1": 0.759, "2": 0.849, "3": 0.821, "4": 0.77, "5": 0.817, "6": 0.827}, "thermal_diffusivity_at_300_k_mm2_per_s": 0.403, "by_temperature_w_per_m_k": {"100 K": 0.417, "150 K": 0.57, "200 K": 0.676, "250 K": 0.752, "300 K": 0.807, "400 K": 0.88, "500 K": 0.923, "600 K": 0.95}, "notes_on_the_results": {"cautions": ["In cell 3, some interpolated modes away from Γ are imaginary, and are left out."]}}, "minimum_thermal_conductivity": {"method": "Cahill and Pohl's formula, for comparison, with the speeds of sound from Voigt's averages of VASP's r²SCAN+rVV10 elastic constants. For those a learned potential proposed how the ions follow a strain.", "known_error": "For about 75 oxides and nitrides, the value at 300 K was a median 1.0 times the measured one, and 0.7 to 1.6 for eight in ten. Such cells' Young's moduli average about a fifth under the measured ones, so the speeds are probably a tenth low.", "longitudinal_and_transverse_speeds_km_per_s": [5.62, 3.05], "at_300_k_w_per_m_k": 0.99, "at_high_temperature_w_per_m_k": 1.1}, "thermodynamics": {"method": "Our harmonic sums over the same r²SCAN+rVV10 modes of our DFT code, at constant volume.", "known_error": "They weren't checked against measurements. They leave out anharmonicity, expansion, the glass transition and the configurational entropy.", "heat_capacity_j_per_g_k": {"100 K": 0.247, "150 K": 0.37, "200 K": 0.471, "250 K": 0.552, "300 K": 0.617, "400 K": 0.711, "500 K": 0.77, "600 K": 0.809}, "vibrational_entropy_at_300_k_j_per_k_and_mole_of_atoms": 17.2, "zero_point_energy_mev_per_atom": 86.0}, "vibrations": {"method": "Our sums over the same harmonic r²SCAN+rVV10 modes and Allen–Feldman diffusivities of our DFT code, with the cells pooled. A participation ratio is 1 where all atoms share a mode's energy equally.", "known_error": "They weren't checked against measurements. In four cells of various glasses, VASP's wavenumbers agreed within about 5 cm⁻¹ (root mean square). So small a cell describes the lowest band poorly, and overstates a localised mode's participation ratio.", "columns": ["per cent of the modes", "their mean diffusivity in mm²/s", "per cent of the conductivity at 300 K", "their mean participation ratio at Γ", "per cent of the infrared intensity at Γ, by the Born charges of every cell"], "by_wavenumber_per_cm": {"0 to 100": [8.2, 0.655, 19.6, 0.19, 1.1], "100 to 200": [15.8, 0.509, 28.5, 0.36, 3.5], "200 to 300": [13.6, 0.443, 19.9, 0.46, 3.8], "300 to 400": [12.8, 0.368, 13.9, 0.42, 6.7], "400 to 500": [10.8, 0.295, 8.2, 0.41, 10.3], "500 to 600": [7.3, 0.21, 3.3, 0.32, 6.4], "600 to 700": [7.8, 0.241, 3.2, 0.3, 10.2], "700 to 800": [5.9, 0.16, 1.4, 0.19, 10.8], "800 to 900": [4.9, 0.103, 0.5, 0.09, 14.6], "900 to 1000": [6.5, 0.155, 0.8, 0.13, 17.2], "1000 to 1100": [5.4, 0.193, 0.7, 0.12, 12.9], "1100 to 1200": [1.0, 0.134, 0.1, 0.05, 2.6]}}, "dielectric_response": {"method": "Perturbation theory in r²SCAN+rVV10 by our DFT code, on a shifted 2×2×2 mesh, with the ions' part from the harmonic modes at Γ. One soft mode can dominate that part in a cell, so these are medians over every cell.", "known_error": "These weren't themselves checked against measurements. In 356 oxide cells both constants were a median 2% above those of a method in VASP, whose static constant erred by about 25% against measured oxides. That one was 1.6 to 1.8 times too high for five of nine films with much La or Zr, and only 0.4 to 0.6 of the four highest measured constants, those of Nb₂O₅, SrTa₂O₆, LaLuO₃ and a bismuth borate.", "electronic_dielectric_constant": 2.62, "static_dielectric_constant": 8.1, "mean_born_charges_e": {"Al": 2.6, "O": -1.77, "Si": 3.03, "Sr": 2.43}}, "run_times": ["r²SCAN+rVV10 relaxation, perturbation theory with a field and Allen–Feldman sums in our DFT code, 6 runs (98 to 103 atoms): 379 to 542 s each on 16 vCPUs (AMD EPYC)."]}